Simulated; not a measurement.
{"formula": "AsOCl", "space_group": "P2_1/c", "property": "Bader charges", "method": {"name": "r²SCAN+rVV10, with Bader's analysis of the density", "program": "our DFT code", "known_error": "In our tests on over 100 crystals, our DFT code's and VASP's mean charges of an element differed by 0.01 e in the median, and by about 0.3 e at most, in perchlorates, where our DFT code's match a calculation with all the electrons."}, "notes": ["A Bader charge is not an oxidation state: in a salt it's usually smaller, and in an alloy it also counts how the atoms share the space.", "Our own script averages the atoms' charges, and gives any maximum of the density on a bond between two like atoms of a non-metal or metalloid to those atoms.", "The remaining notes are on the crystal's structure and ground state.", "The gap in r²SCAN+rVV10 is typically 20 to 30% too narrow, by our tests."], "caution": "The crystal's structure or ground state is in some doubt; see the notes after the results.", "values": {"mean_charges_e": {"As": 1.72, "O": -1.2, "Cl": -0.52}, "mean_basin_volumes_Å3": {"As": 17.6, "O": 15.2, "Cl": 31.8}}, "structure": {"cell": {"a": 6.075, "b": 4.478, "c": 10.89, "beta": 118.72}, "sites": [["As", "4e", 0.2102, 0.2019, 0.3085], ["O", "4e", 0.1121, 0.6774, 0.7783], ["Cl", "4e", 0.2739, 0.2391, 0.5293]], "relaxed_in": "r²SCAN+rVV10", "starting_structure": "a calculated one, made by putting other elements into a structure from the Materials Project or the Crystallography Open Database and relaxing it with the learned potential PET-OMat"}, "ground_state": {"method": "r²SCAN+rVV10", "program": "our DFT code", "energy_above_hull_meV_per_atom": 5, "magnetic_order": "none"}, "notes_on_the_results": {"notes": ["The remaining notes are on the crystal's structure and ground state.", "The crystal's relaxation moved far from the starting structure.", "The crystal lies 5 meV per atom above another structure of this formula, one from Alexandria in space group C2."]}, "run_times": {"this_property": ["Our DFT code, r²SCAN+rVV10 single point with Bader charges (12 atoms, 150 k-points): 8 s on 16 vCPUs (AMD EPYC)."]}}